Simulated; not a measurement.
{"series": "Ions by the loss of H from InHBrₙ, in the gas", "what_changes": "the number of Br ligands, n", "about": "These values are gathered from the members' own records, and the series may have further members that aren't given here. A pair of members is compared in the methods that have both. The methods disagree on it if two put it in opposite orders, each by more than any stated margin, and it's otherwise too close to tell if one is within that margin. Signs are counted likewise. A percentage is null where the mean size is within the margin. Agreement between methods doesn't show that they're right.", "quantities": [{"quantity": "the threshold at 0 K of dissociative attachment, with the electron on what is lost, in eV", "methods_and_checks": ["A threshold is the least energy that an electron has to bring for the parts at rest, with no barrier or resonance calculated, and a negative one means that the step gives out energy. Single points in PySCF, in a triple-zeta basis with diffuse functions (quadruple zeta for CCSD(T)), on ωB97X-D3(BJ) structures, with a shared spin–orbit shift and, unless the value is vertical, zero-point energy. A member may never have been made. Each ion has the lowest form that any start reached. Other isomers weren't searched for, and may lie lower. Thresholds of attachment aren't checked against measurements."], "members": [{"member": "e⁻ + InH → In + H⁻", "ωB97M-V": 1.72, "PBE0-D3(BJ)": 1.78, "r²SCAN-D4": 1.74, "B2GP-PLYP-D3(BJ)": 1.86, "CCSD(T)": 1.74}, {"member": "e⁻ + InHBr → InBr + H⁻", "ωB97M-V": 0.08, "PBE0-D3(BJ)": 0.23, "r²SCAN-D4": 0.27, "B2GP-PLYP-D3(BJ)": 0.15, "CCSD(T)": 0.03}, {"member": "e⁻ + InHBr2 → InBr2 + H⁻", "ωB97M-V": 2.05, "PBE0-D3(BJ)": 2.05, "r²SCAN-D4": 1.98, "B2GP-PLYP-D3(BJ)": 2.14, "CCSD(T)": 2.08}], "agreement": {"margin": 0.05, "all methods": {"on_each_member's_sign": {"agree": 2, "disagree": 0, "too_close_to_tell": 1}, "on_each_pair's_order": {"agree": 3, "disagree": 0}}, "PBE0-D3(BJ) against ωB97M-V": {"on_each_member's_sign": {"agree": 3, "disagree": 0}, "on_each_pair's_order": {"agree": 3, "disagree": 0}, "mean_difference": 0.07, "mean_absolute_difference_as_percent_of_the_mean_size": 5.5, "mean_absolute_difference_in_changes_between_members_as_percent_of_their_mean_size": 7.6}, "r²SCAN-D4 against ωB97M-V": {"on_each_member's_sign": {"agree": 3, "disagree": 0}, "on_each_pair's_order": {"agree": 3, "disagree": 0}, "mean_difference": 0.0467, "mean_absolute_difference_as_percent_of_the_mean_size": 7.3, "mean_absolute_difference_in_changes_between_members_as_percent_of_their_mean_size": 13.2}, "B2GP-PLYP-D3(BJ) against ωB97M-V": {"on_each_member's_sign": {"agree": 3, "disagree": 0}, "on_each_pair's_order": {"agree": 3, "disagree": 0}, "mean_difference": 0.1, "mean_absolute_difference_as_percent_of_the_mean_size": 7.8, "mean_absolute_difference_in_changes_between_members_as_percent_of_their_mean_size": 3.6}, "CCSD(T) against ωB97M-V": {"on_each_member's_sign": {"agree": 2, "disagree": 0, "too_close_to_tell": 1}, "on_each_pair's_order": {"agree": 3, "disagree": 0}, "mean_difference": 0.0, "mean_absolute_difference_as_percent_of_the_mean_size": 2.6, "mean_absolute_difference_in_changes_between_members_as_percent_of_their_mean_size": 4.1}}}, {"quantity": "the threshold at 0 K of dissociative ionisation, in eV", "methods_and_checks": ["A threshold is the least energy that an electron has to bring for the parts at rest, with no barrier or resonance calculated, and a negative one means that the step gives out energy. Single points in PySCF, in a triple-zeta basis with diffuse functions (quadruple zeta for CCSD(T)), on ωB97X-D3(BJ) structures, with a shared spin–orbit shift and, unless the value is vertical, zero-point energy. A member may never have been made. Each ion has the lowest form that any start reached. Other isomers weren't searched for, and may lie lower. The check that follows covers only the members that are marked as within it. On 16 measured thresholds of dissociative ionisation (of halomethanes, three hydrides and three carbonyls), ωB97M-V is off by a mean of 0.25 eV (2.1%), which passes the limit of 3% that was set beforehand, as do its trends."], "members": [{"member": "e⁻ + InH → In⁺ + H + 2 e⁻", "ωB97M-V": 8.24, "PBE0-D3(BJ)": 8.19, "r²SCAN-D4": 8.33, "B2GP-PLYP-D3(BJ)": 8.1, "CCSD(T)": 8.21}, {"member": "e⁻ + InHBr → InBr⁺ + H + 2 e⁻", "ωB97M-V": 10.05, "PBE0-D3(BJ)": 9.95, "r²SCAN-D4": 10.11, "B2GP-PLYP-D3(BJ)": 9.89, "CCSD(T)": 10.02}, {"member": "e⁻ + InHBr2 → InBr2⁺ + H + 2 e⁻", "ωB97M-V": 10.61, "PBE0-D3(BJ)": 10.47, "r²SCAN-D4": 10.58, "B2GP-PLYP-D3(BJ)": 10.45, "CCSD(T)": 10.61}], "agreement": {"margin": 0.05, "all methods": {"on_each_member's_sign": {"agree": 3, "disagree": 0}, "on_each_pair's_order": {"agree": 3, "disagree": 0}}, "PBE0-D3(BJ) against ωB97M-V": {"on_each_member's_sign": {"agree": 3, "disagree": 0}, "on_each_pair's_order": {"agree": 3, "disagree": 0}, "mean_difference": -0.0967, "mean_absolute_difference_as_percent_of_the_mean_size": 1.0, "mean_absolute_difference_in_changes_between_members_as_percent_of_their_mean_size": 3.8}, "r²SCAN-D4 against ωB97M-V": {"on_each_member's_sign": {"agree": 3, "disagree": 0}, "on_each_pair's_order": {"agree": 3, "disagree": 0}, "mean_difference": 0.04, "mean_absolute_difference_as_percent_of_the_mean_size": 0.6, "mean_absolute_difference_in_changes_between_members_as_percent_of_their_mean_size": 5.1}, "B2GP-PLYP-D3(BJ) against ωB97M-V": {"on_each_member's_sign": {"agree": 3, "disagree": 0}, "on_each_pair's_order": {"agree": 3, "disagree": 0}, "mean_difference": -0.153, "mean_absolute_difference_as_percent_of_the_mean_size": 1.6, "mean_absolute_difference_in_changes_between_members_as_percent_of_their_mean_size": 0.8}, "CCSD(T) against ωB97M-V": {"on_each_member's_sign": {"agree": 3, "disagree": 0}, "on_each_pair's_order": {"agree": 3, "disagree": 0}, "mean_difference": -0.02, "mean_absolute_difference_as_percent_of_the_mean_size": 0.2, "mean_absolute_difference_in_changes_between_members_as_percent_of_their_mean_size": 1.3}}}, {"quantity": "the threshold at 0 K of dissociative attachment, with the electron on what remains, in eV", "methods_and_checks": ["A threshold is the least energy that an electron has to bring for the parts at rest, with no barrier or resonance calculated, and a negative one means that the step gives out energy. Single points in PySCF, in a triple-zeta basis with diffuse functions (quadruple zeta for CCSD(T)), on ωB97X-D3(BJ) structures, with a shared spin–orbit shift and, unless the value is vertical, zero-point energy. A member may never have been made. Each ion has the lowest form that any start reached. Other isomers weren't searched for, and may lie lower. Thresholds of attachment aren't checked against measurements."], "members": [{"member": "e⁻ + InH → In⁻ + H", "note": "One determinant may give only part of the spin–orbit lowering of the free In⁻, so thresholds that produce it may be too high.", "ωB97M-V": 2.24, "PBE0-D3(BJ)": 1.99, "r²SCAN-D4": 1.97, "B2GP-PLYP-D3(BJ)": 2.14, "CCSD(T)": 2.16}, {"member": "e⁻ + InHBr → InBr⁻ + H", "ωB97M-V": 0.31, "PBE0-D3(BJ)": 0.21, "r²SCAN-D4": 0.3, "B2GP-PLYP-D3(BJ)": 0.16, "CCSD(T)": 0.21}, {"member": "e⁻ + InHBr2 → InBr2⁻ + H", "ωB97M-V": -0.49, "PBE0-D3(BJ)": -0.57, "r²SCAN-D4": -0.54, "B2GP-PLYP-D3(BJ)": -0.68, "CCSD(T)": -0.57}], "agreement": {"margin": 0.05, "all methods": {"on_each_member's_sign": {"agree": 3, "disagree": 0}, "on_each_pair's_order": {"agree": 3, "disagree": 0}}, "PBE0-D3(BJ) against ωB97M-V": {"on_each_member's_sign": {"agree": 3, "disagree": 0}, "on_each_pair's_order": {"agree": 3, "disagree": 0}, "mean_difference": -0.143, "mean_absolute_difference_as_percent_of_the_mean_size": 14.1, "mean_absolute_difference_in_changes_between_members_as_percent_of_their_mean_size": 6.2}, "r²SCAN-D4 against ωB97M-V": {"on_each_member's_sign": {"agree": 3, "disagree": 0}, "on_each_pair's_order": {"agree": 3, "disagree": 0}, "mean_difference": -0.11, "mean_absolute_difference_as_percent_of_the_mean_size": 10.9, "mean_absolute_difference_in_changes_between_members_as_percent_of_their_mean_size": 9.5}, "B2GP-PLYP-D3(BJ) against ωB97M-V": {"on_each_member's_sign": {"agree": 3, "disagree": 0}, "on_each_pair's_order": {"agree": 3, "disagree": 0}, "mean_difference": -0.147, "mean_absolute_difference_as_percent_of_the_mean_size": 14.5, "mean_absolute_difference_in_changes_between_members_as_percent_of_their_mean_size": 3.3}, "CCSD(T) against ωB97M-V": {"on_each_member's_sign": {"agree": 3, "disagree": 0}, "on_each_pair's_order": {"agree": 3, "disagree": 0}, "mean_difference": -0.0867, "mean_absolute_difference_as_percent_of_the_mean_size": 8.6, "mean_absolute_difference_in_changes_between_members_as_percent_of_their_mean_size": 0.7}}}]}